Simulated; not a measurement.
{"formula": "Ir3AuBi8", "space_group": "R-3", "property": "orbital make-up of the electronic states", "method": {"name": "r²SCAN+rVV10, with Löwdin's projections of the states", "program": "our DFT code", "known_error": "In our tests on 61 crystals, our DFT code and VASP agreed within 0.05 eV on a centre and 1 point on a share nine times in ten, but another choice of orbitals often changes a share by 10 to 60% of itself, and typically moves a centre by 0.1 eV, or by 0.3 for an early metal's d and 0.7 for a metal's p."}, "notes": ["Our DFT code projects the states on free atoms' orbitals, made orthogonal by Löwdin's method, and our own script averages over energy, so counts and shares are approximate.", "A shell's centre is the mean energy of the middle 80% of its filled states, over all its element's atoms, and its marks are the means around their 10% and 90% points. Its count includes its share of the bonds, so a formally empty shell has one too.", "Energies are from the Fermi level, and states are counted down to −12 eV, or −17 for Bi 6s and Bi 6p. A shell may have gaps between its marks, so its centre is a mean and needn't be a level. Weight in a distant band can pull a mark far out, and the centre too.", "Densities of states are of both spins, and are converged to about 5%, except beside narrow peaks and in dips. Those at the Fermi level are averaged over about 0.1 eV, so beside a steep edge they take in its tail.", "The rest of the states lies in shells that aren't named, such as most elements' outer s, or in no orbital, as between the atoms. Most metals' empty p shells aren't projected on, so their neighbours' counts and shares take in part of that weight.", "These states are calculated without spin–orbit coupling, which would split Au 5d, Bi 6p and Ir 5d."], "values": {"filled_shells": {"Ir 5d": {"electrons_per_atom": 8.2, "centre_eV": -2.4, "lower_mark_eV": -4.3, "upper_mark_eV": -1.0}, "Au 5d": {"electrons_per_atom": 9.6, "centre_eV": -4.83, "lower_mark_eV": -5.5, "upper_mark_eV": -3.6}, "Bi 6s": {"electrons_per_atom": 1.8, "centre_eV": -10.93, "lower_mark_eV": -12.4, "upper_mark_eV": -6.4}, "Bi 6p": {"electrons_per_atom": 3.1, "centre_eV": -2.95, "lower_mark_eV": -6.4, "upper_mark_eV": -0.5}}, "states_at_the_fermi_level_per_eV_per_atom": 0.62, "mean_states_per_eV_per_atom_in_ranges_from_the_fermi_level": {"−1.5 to 0 eV": 0.74, "−0.3 to 0 eV": 0.66, "0 to 0.3 eV": 0.46, "0 to 1.5 eV": 0.38}, "shares_at_the_fermi_level_percent": {"Bi 6p": 70, "Ir 5d": 19, "Bi 6s": 3, "Au 5d": 1, "the rest": 7}, "states_at_the_fermi_level_per_eV_per_atom_of_its_element": {"Ir 5d": 0.46, "Au 5d": 0.052, "Bi 6s": 0.03, "Bi 6p": 0.65}}, "structure": {"cell": {"a": 9.615, "c": 11.393}, "sites": [["Ir", "9d", 0.5, 0, 0.5], ["Au", "3b", 0, 0, 0.5], ["Bi", "6c", 0, 0, 0.1318], ["Bi", "18f", 0.005, 0.2665, 0.6266]], "relaxed_in": "r²SCAN+rVV10", "starting_structure": "a calculated one, made by putting other elements into a structure from the Materials Project or the Crystallography Open Database and relaxing it with the learned potential PET-OMat"}, "ground_state": {"method": "r²SCAN+rVV10", "program": "our DFT code", "energy_above_hull_meV_per_atom": 58, "magnetic_order": "none"}, "notes_on_the_results": {"notes": ["Within 1.5 eV of the Fermi level the density of states, per eV and atom and averaged over about 0.1 eV, is highest (0.97) at −1.00 eV. Within 1.5 eV of the Fermi level it is lowest (0.13) at +0.55 eV."]}, "run_times": {"this_property": ["Our DFT code, r²SCAN+rVV10 single point with density of states (12 atoms, 6×6×6 k-mesh, 10×10×10 k-mesh for the density of states): 39 s on 16 vCPUs (AMD EPYC)."]}}